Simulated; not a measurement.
{"formula": "Ti8N5", "space_group": "P-4m2", "property": "surface energy and work function", "of": {"face": "(1 0 1)", "terminations": ["2 Ti, with Ti2N2 at 0.94 Å beneath it as cut", "Ti2N, with Ti2N2 at 0.92 Å beneath it as cut"]}, "method": {"name": "r²SCAN on a slab", "program": "dft", "known_error": "In our r²SCAN tests, work functions were 0.2 eV too low on average and up to 0.7 (37 faces of 16 crystals), and five elements' mean surface energies within 21% of measurement; compounds' are untested."}, "notes": ["The surface stress is rough: in our test on one face of a metal, it went from 0.8 to 1.9 N/m with the mesh and the thickness.", "The cut breaks 50.1 Ti–Ti (2.85 to 3.14 Å) and 15.0 Ti–N (2.09 to 2.20 Å) bonds per nm², for the two new faces together.", "The slab's two sides differ, so its energy and stress are their means, and any pair of numbers is in the order of the terminations.", "The slab is bare and stoichiometric. A learned potential (PET-OMat) chose its cut and starting positions, from which r²SCAN relaxed it, with its middle held. A reconstruction may have been missed, and no other thickness was tried."], "structure": {"cell": {"a": 4.181, "c": 8.579}, "sites": [["Ti", "2e", 0, 0, 0.2409], ["Ti", "2f", 0.5, 0.5, 0.256], ["Ti", "2g", 0, 0.5, 0.0156], ["Ti", "2g", 0, 0.5, 0.4854], ["N", "1a", 0, 0, 0], ["N", "1b", 0.5, 0.5, 0], ["N", "1c", 0.5, 0.5, 0.5], ["N", "2g", 0, 0.5, 0.2488]], "relaxed_in": "r²SCAN", "starting_structure": "a calculated one from the Materials Project", "slab": {"atoms": 39, "thickness_A": 11.3, "surface_cell": {"a": 4.18, "b": 9.54, "gamma": 90.0}}}, "values": {"mean_surface_energy_J_per_m2": 2.5, "work_function_eV": [2.95, 2.92], "mean_tensile_surface_stress_averaged_over_directions_N_per_m": 1.1, "outer_atoms_move_out_from_slab_middle_A": [{"Ti": -0.11}, {"Ti": -0.14, "N": 0.0}]}, "ground_state": {"method": "r²SCAN", "program": "dft", "energy_above_hull_meV_per_atom": 44, "magnetic_order": "none"}, "notes_on_the_results": {"notes": ["Another cut of this face gives 2.47 J/m², as the mean of its two sides."]}, "run_times": {"this_property": ["The learned potential PET-OMat, first guess at the structure, which DFT may not use (13 atoms): 11 s on 4 vCPUs (AMD EPYC).", "The learned potential PET-OMat, screening and relaxations of candidate slabs, 3 runs (at most 112 atoms): from 38 s (1 face) to 2.8 min (12 faces) on 16 vCPUs, summing to 4.5 min.", "r²SCAN relaxation in a fixed cell (26 atoms, 81 k-points, cell with vacuum, 5 steps): 4 s on one H100 GPU.", "r²SCAN single point, 3 runs: from 27 s (13 atoms, 1,456 k-points) to 33 s (13 atoms, 1,352 k-points) on 16 vCPUs (AMD EPYC), summing to 91 s.", "r²SCAN relaxation in a fixed cell, 3 runs (39 atoms, cell with vacuum): from 75 s (36 k-points, 6 steps) to 2.3 min (36 k-points, 8 steps) on 16 vCPUs, summing to 4.9 min.", "r²SCAN single point, 3 runs (39 atoms, cell with vacuum): from 34 s (91 k-points) to 1.8 min (78 k-points) on 16 vCPUs, summing to 3.1 min.", "r²SCAN single point (13 atoms, 1,404 k-points): 2.0 min on 4 vCPUs (Intel Xeon 6975P-C).", "Together these used 3.9 vCPU-hours and 4 s of an H100.", "These runs were for 4 cuts of its faces together."]}}